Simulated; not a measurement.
{"formula": "MgZnSe2", "space_group": "Pmn2_1", "property": "effective masses", "method": {"name": "r²SCAN+rVV10 without spin–orbit coupling or phonons, as the bare bands' conductivity masses, averaged over each edge's carriers at 300 K", "program": "The DFT code and BoltzTraP2 26.3.1", "known_error": "In our tests against HSE06 with spin–orbit coupling, r²SCAN's mean masses were 8% off for the electrons of 12 semiconductors and 13% off for the holes of nine, which were mostly too light."}, "notes": ["A carrier's mass is the harmonic mean over directions.", "The distance to the next band is the least at one k-point, among the states within 0.1 eV of the edge.", "The remaining notes are on the crystal's structure and ground state.", "The gap in r²SCAN+rVV10 is typically 20 to 30% too narrow, by our tests."], "values": {"electron_mass_mₑ": 0.18, "electron_masses_by_direction_mₑ": {"along a": 0.17, "along c": 0.18, "along b": 0.2}, "electron_density_of_states_mass_mₑ": 0.18, "effective_density_of_conduction_states_at_300_K_per_cm3": 1.9e+18, "conduction_bottom_at": "Γ", "distance_to_the_next_conduction_band_eV": 0.63, "hole_mass_mₑ": 1.2, "hole_masses_by_direction_mₑ": {"along a": 0.85, "along c": 1.2, "along b": 1.9}, "hole_density_of_states_mass_mₑ": 1.5, "effective_density_of_valence_states_at_300_K_per_cm3": 4.8e+19, "valence_top_at": "Γ", "distance_to_the_next_valence_band_eV": 0.01}, "structure": {"cell": {"a": 4.079, "b": 7.131, "c": 6.657}, "sites": [["Mg", "2a", 0, 0.0864, 0], ["Zn", "2a", 0, 0.4209, 0.499], ["Se", "2a", 0, 0.0958, 0.6168], ["Se", "2a", 0, 0.4262, 0.129]], "relaxed_in": "r²SCAN+rVV10", "starting_structure": "a calculated one from the Alexandria database"}, "ground_state": {"method": "r²SCAN+rVV10", "program": "dft", "energy_above_hull_meV_per_atom": 27, "magnetic_order": "none"}, "run_times": {"this_property": ["r²SCAN+rVV10 single point with band energies, 2 runs (8 atoms, 54 k-points): 15 s (bands at 60 k-points) and 18 s (bands at 88 k-points) on 4 vCPUs (AMD EPYC).", "r²SCAN+rVV10 single point with band energies, 4 runs (8 atoms, 54 k-points): from 7 s to 11 s (both of those: bands at 320 k-points) on 16 vCPUs (AMD EPYC), summing to 38 s.", "BoltzTraP2, band interpolation and Boltzmann transport (8 atoms, 5 bands, 467 irreducible k-points): 17 s on 4 vCPUs (AMD EPYC).", "Together these used 13 vCPU-minutes."]}}